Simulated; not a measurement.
{"formula": "LiLa2OsO6", "space_group": "P2_1/c", "property": "electronic permittivity and Born charges", "method": {"name": "HSE06 perturbation theory, with the ions held, on the structure from r²SCAN, in its magnetic order and averaged over that order's domains", "program": "dft", "known_error": "In our tests of HSE06 on 15 magnetic insulators, beside four in which it gave no value or didn't finish, the electronic permittivity was typically 6% from the measured one, and no crystal's mean error was much over 10%, except in two compounds of Eu, whose values were 20 and 51% too high, but no tested crystal had a moment on a 4d or 5d metal."}, "notes": ["The indices and the reflectance, at normal incidence, hold well below the gap and above the vibrations, and the polarisability is by Clausius and Mossotti's relation. A single permittivity is a mean over directions, and the single index and the reflectance follow from the mean electronic permittivity. The principal indices are listed lowest first, and the birefringence is their spread.", "Tensors have x along a and y in the plane of a and b, and a Born tensor is that of the atom at its site's listed position, with a row for each direction of the field. An element's sites are numbered in the structure's order.", "The structure's stability wasn't tested in HSE06.", "The values leave out spin–orbit coupling.", "The remaining notes are on the crystal's structure and ground state.", "With spin–orbit coupling a gap in r²SCAN is usually too narrow, so it needn't be nearer the real one than the gap without.", "The magnetic orders were compared without spin–orbit coupling, which is strong on Os, and can change which is lowest.", "r²SCAN can choose the wrong magnetic order, or give one to a crystal that really has none."], "caution": "Some of these results are doubtful; see the notes after them.", "structure": {"cell": {"a": 5.562, "b": 5.674, "c": 9.628, "beta": 125.14}, "sites": [["Li", "2a", 0, 0, 0], ["La", "4e", 0.2396, 0.0479, 0.7489], ["Os", "2d", 0.5, 0, 0.5], ["O", "4e", 0.1745, 0.1979, 0.4578], ["O", "4e", 0.2596, 0.7179, 0.455], ["O", "4e", 0.3399, 0.0208, 0.2578]], "relaxed_in": "r²SCAN", "starting_structure": "a calculated one from the Materials Project"}, "values": {"electronic_permittivity": 4.75, "refractive_index": 2.18, "principal_refractive_indices": [2.155, 2.188, 2.196], "birefringence": 0.041, "reflectance_below_the_gap": 0.138, "electronic_polarisability_Å3_per_formula_unit": 16.5, "electronic_permittivity_tensor": [[4.78, 0, 0.07], [0, 4.79, 0], [0.07, 0, 4.69]], "born_charges_e": [{"site": "Li", "mean": 1.44, "tensor": [[1.42, 0.12, -0.15], [-0.09, 1.46, 0.03], [0.14, 0.04, 1.45]]}, {"site": "La", "mean": 4.23, "tensor": [[4.36, 0.3, 0.3], [0.22, 4.22, 0.12], [-0.18, 0.43, 4.11]]}, {"site": "Os", "mean": 4.97, "tensor": [[5.08, -0.09, -0.35], [0.52, 4.84, -0.15], [0.54, 0.19, 4.97]]}, {"site": "O1", "mean": -2.45, "tensor": [[-3.03, 0.37, -0.3], [0.36, -2.17, 0.25], [-0.39, 0.12, -2.16]]}, {"site": "O2", "mean": -2.5, "tensor": [[-2.16, -0.44, -0.38], [-0.45, -3.18, -0.59], [-0.4, -0.52, -2.16]]}, {"site": "O3", "mean": -2.48, "tensor": [[-2.43, 0.24, 0.63], [0.23, -2.02, 0.26], [0.63, 0.26, -3.0]]}]}, "ground_state": {"method": "r²SCAN", "program": "dft", "energy_above_hull_meV_per_atom": 0, "magnetic_order": "antiferromagnetic"}, "notes_on_the_results": {"notes": ["Where the gap without exact exchange is narrow or closed, as it is here, HSE06's electronic permittivity can be far off.", "The remaining notes are on the crystal's structure and ground state.", "The ground state's band edges weren't searched for again with spin–orbit coupling, so its gap with that may be too wide.", "Without a U, the gap in r²SCAN of a compound with moments on an open d shell can be several times too narrow."]}, "run_times": {"this_property": ["HSE06 single point (40 atoms, 16 k-points, spin-polarised): 99 s on 16 vCPUs (AMD EPYC).", "HSE06 DFPT permittivity and Born charges with their ground state (40 atoms, 16 k-points, further k-points of its own for the field's response, spin-polarised): 17 min on 32 vCPUs (AMD EPYC).", "Together these used 9.4 vCPU-hours."]}}